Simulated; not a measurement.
{"film": "amorphous InGaZnO₄ of low density (5.24 g/cm³)", "defect": "one added O", "series": "Added O atoms in amorphous InGaZnO₄ of low density (5.24 g/cm³), from site to site", "method": "Plane-wave PAW DFT in our DFT code, at the one k-point (¼, ¼, ¼) and at the film's own fixed lattice. r²SCAN found the structures, with the middle of a smooth cutoff at 330 eV in the searches and then at 540 eV. HSE06, DD-PBE0 and HISS are single points at those structures, at 510 eV. DD-PBE0 has 1/ε∞ = 0.307 of exact exchange, by the film's calculated ε∞, and HISS is a double range-separated hybrid. An even number of electrons was relaxed without spin, and then tested for a lower magnetic state in r²SCAN, but in the hybrids only at a peroxide's saddles with a narrow gap. \"HSE06, relaxed\" is no single point, but has each structure converged again in HSE06. At each charge DFT relaxed starting structures about the site. Where a first round of those gave a form of the wanted sort, with an even number of electrons, a learned potential proposed more. The lowest form of that sort was taken, which needn't be the lowest in the cell. Where hops were searched, it then settled, step by step, into any lower minimum that it reaches with its charge kept, either over less than 0.2 eV or, if that minimum is no hop away, by a way no higher than its lowest hop. The film wasn't annealed about it. At −2 the added O is an oxide ion like the rest, and is taken to be the one that is left over when all O are matched to the perfect film's sites by the least movement. At 0 two O are bonded, as a peroxide. The first starts lay within about 3.5 Å of the chosen O, and were followed wherever they relaxed to. The charge −1, which has one hole within 4.2 Å of the added O, was searched from their forms. A single hole counts as trapped if two atoms have at least 0.45 of its spin in r²SCAN, by Hirshfeld's moments. r²SCAN tends to spread a hole, and to distort the film too little about it. It may find none where a hybrid would, and the hybrids' single points may bind one too weakly. That, or a missed form, would make the correlation energy U too low. So a hole was also relaxed in HSE06 directly, with the metals pushed back from one O near the defect, and the spin set there. It began from r²SCAN's lowest minimum, or from the form with no hole, and r²SCAN's starts may include its result. In \"HSE06, relaxed\", levels and comparisons between sites take the lower of the two forms, unless that hole went over 4.2 Å away. Where it's over 0.1 eV the lower, those comparisons leave out the other methods' values that involve this charge, as a film's means always do. They leave out those values in every method where HSE06's hole didn't stay at the defect, and r²SCAN's lies over 0.2 eV above one that spread or went elsewhere. A formation energy has the Fermi level at the same method's conduction edge, counts O from ½O₂ at rest, and has Kumagai and Oba's correction for a charge's images. A level (q/q′) is the Fermi level at which those charges' lowest forms tie. Unless they say otherwise, levels are counted from the same method's conduction edge in the perfect cell, with its atoms at rest, so a positive one is in the band. The valence edge is that cell's highest filled level, and a level under it means that the holes would rather be in the band. Two charges' forms may lie at different places, and what is calculated from both then includes the energy of that move. The edges are from a 2×2×2 mesh through Γ. Electrons that spread over more than a quarter of the atoms are the band's, and give no value. Atoms' charges and spins, lengths and harmonic wavenumbers are r²SCAN's, the last with all but the defect's own atoms held. A free energy adds the ideal gases, those atoms' modes and an O₂'s spin states, less the chosen O's three modes for each O of the film that those atoms include or replace, and no other change in the film's vibrations or edges. To see whether the glass itself had relaxed, each of r²SCAN's forms was undone and relaxed, which can miss a gain. A form one hop away wasn't, and may include one. It's the end of a hop that was recorded, and others may end lower. In, Ga and Zn count as bonded to O, F or N within 2.65, 2.35 and 2.5 Å, and to Cl within 0.35 more. Two anions are bonded within 2.1 Å, or 2.3 with Cl. A metal's count of O leaves out an added O₂. Its bond to O is broken or made if it passes that length by 0.15 Å on both sides. Coordinates are in Å from the middle of the defect's anions, or from the O that has most of a lone hole, as are a form's distances to the chosen site and to other forms. The film's change leaves out any atom that is added or taken out, with its bonds.", "film's_making": "The film is modelled by 8 cubic, periodic and stoichiometric cells of 168 atoms, with no surface and no hydrogen of their own. A learned potential cooled each from a melt, at 10 K/ps from 1,900 to 700 K, in a swollen box that it then released, which left it less dense, with wider voids. r²SCAN relaxed the cells to zero pressure, though a cube keeps a shear stress of about 1 GPa, and aged them: it put a vacancy (neutral, and +2) or a proton at each O, or a hydride beside each metal atom, relaxed, undid that and relaxed again, and kept any form that was over 0.04 eV lower with no O–O or metal–metal bond. A wider search can still find lower ones. A sputtered or ALD film isn't made so, and its structure may differ.", "known_errors": "At 30 sites of ten such defects in three compositions, r²SCAN's search was repeated with up to twice the starts and other random shakes. Of their 55 forms, 51 kept their energy within 0.05 eV. The other four differed by 0.3 to 0.5 eV (20 to 35% of r²SCAN's mean gap), two each way, so a search can miss a lower form. In cells four times as large, relaxed again in r²SCAN at the lower cutoff and with no new search, 55 formation energies moved by 0.13 eV, and 39 levels by 0.12 (root mean squares; both about 9% of that gap). Those of charged added O, of two holes and of two trapped electrons moved by up to 0.5. At the same structures, 16 r²SCAN levels differed in VASP by 0.04 eV, and 47 formation energies by 0.08 (root mean squares; 3 and 6% of that gap). From each method's conduction edge, 27 two-electron levels of added O, and of N, F or Cl in an O's place, lay on average 0.60 eV higher in r²SCAN than in the RPA with G₀W₀'s edge, and 0.42 higher in HSE06 (20 and 14% of G₀W₀'s gap). DD-PBE0's and HISS's differed from the RPA's by 2 and 4% of it (root mean squares).", "lab_check": "No energy or level of this defect in an amorphous film was compared with a measurement, so those and their trends with composition are unchecked. We found no sound measured energy of a peroxide of In, Ga or Zn. In crystals, the enthalpies of making Li₂O₂, SrO₂ and BaO₂ from their metals' oxides and O₂ were compared with measured ones, at 298 K and with r²SCAN's harmonic modes. HSE06's were too high by 0.29 eV for each added O (a root mean square; 49% of their size), which misses our bar of 0.2 eV, DD-PBE0's by 49%, HISS's by 41% and r²SCAN's by 27%. HSE06's changes between metals were off by 17% of the measured changes, within our bar of 50%. HSE06's gap of amorphous InGaZnO₄ is 21% under measured ones, and DD-PBE0's and HISS's are 8 to 9% over.", "cell": {"atoms": "In24 Ga24 Zn24 O96", "side_Å": 13.19, "film's_density_g/cm³": 5.24}, "site": "cell 5, site 109, an O that was chosen at random, apart from its cell's others", "cell's_gap_eV": {"r²SCAN": 1.35, "HSE06": 2.49, "DD-PBE0": 3.74, "HISS": 3.38, "HSE06, relaxed": 2.54}, "calculated_static_permittivity_in_the_correction": 10.0, "charges": [{"charge": "0", "starting_structures": "51", "it_is": "a peroxide ion", "bonds": ["O–O at 1.483 Å"], "its_anions": [{"atom": "O", "its_metals_(and_how_many_O_each_has)": "Ga at 1.89 Å (4 O), Zn at 2.11 Å (4 O)", "Bader_charge_e": -0.72}, {"atom": "O", "its_metals_(and_how_many_O_each_has)": "Ga at 1.93 Å (4 O), Zn at 2.18 Å (4 O)", "Bader_charge_e": -0.7}], "from_the_chosen_site_Å": 2.84, "film's_change": {"furthest_move": "O by 0.47 Å", "bonds_broken": "1 Ga–O"}, "atoms_within_3.5_Å_xyz": "O -0.43 -0.30 -0.52; O 0.43 0.30 0.52; Ga -0.67 -0.17 2.04; Ga 0.32 -1.94 -1.12; Zn 1.12 2.33 0.15; Zn -1.77 0.84 -1.70; O -2.21 0.71 1.57; O 2.03 -1.42 -1.73; Ga -1.72 2.37 1.02; O -1.77 2.53 -0.79; O 0.22 -3.19 0.21; O -0.57 0.51 -3.13; O 2.54 -1.83 1.11; O -0.05 3.00 1.46; O -1.22 -1.82 2.52; O 0.57 0.40 3.28; O 1.25 2.59 -1.80; Zn -3.42 -0.48 0.50", "its_own_atoms'_wavenumbers_cm⁻¹": [886, 539, 465, 300, 252, 175], "formation_energy_eV": {"r²SCAN": 0.63, "HSE06": 0.74, "DD-PBE0": 0.69, "HISS": 0.59, "HSE06, relaxed": 0.73}, "to_add_for_a_free_energy_eV": {"against": "0.2 bar of O₂"}}, {"charge": "−1", "starting_structures": "18, of which 15 spread the hole over many atoms", "its_anions": [{"atom": "O", "its_metals_(and_how_many_O_each_has)": "Zn at 1.92 Å (4 O), Ga at 2.19 Å (5 O), In at 2.27 Å (6 O)", "Bader_charge_e": -0.88, "spin": 0.68}], "atoms_with_at_least_0.1_of_the_hole's_spin": [{"atom": "O", "its_metals_(and_how_many_O_each_has)": "Zn at 1.92 Å (4 O), Ga at 2.19 Å (5 O), In at 2.27 Å (6 O)", "Bader_charge_e": -0.88, "spin": 0.68, "is_the_defect's_own_atom": true}, {"atom": "O", "its_metals_(and_how_many_O_each_has)": "Ga at 1.83 Å (4 O), In at 2.09 Å (6 O), In at 2.22 Å (5 O)", "Bader_charge_e": -1.23, "spin": 0.14, "from_the_first_Å": 2.53, "is_the_defect's_own_atom": false}], "from_the_chosen_site_Å": 5.48, "film's_change": {"furthest_move": "O by 1.22 Å", "move_over_0.5_Å": "3 O and 1 In", "bonds_broken": "2 In–O, 1 Ga–O and 2 Zn–O", "bonds_made": "3 In–O and 1 Zn–O"}, "atoms_within_3.5_Å_xyz": "O 0.00 0.00 0.00; Zn -0.67 -1.80 0.05; Ga 2.19 -0.06 -0.13; In -1.97 0.97 0.57; O -0.98 0.34 2.30; O 1.93 -1.63 -1.07; O 2.24 -0.10 1.71; Ga 0.79 0.17 2.78; O 2.30 1.64 -0.85; O -2.74 -1.36 0.37; O -2.90 1.22 -1.20; O -1.33 -2.74 -1.54; O -0.69 -2.91 1.66", "formation_energy_eV": {"r²SCAN": 0.2, "HSE06": 0.48, "DD-PBE0": -0.04, "HISS": 0.04, "HSE06, relaxed": 0.41}, "of_which_the_images'_correction_in_r²SCAN_eV": 0.07, "the_hole_as_it_relaxed_in_HSE06_directly,_with_that_method's_lengths_and_spins": {"its_anions": [{"atom": "O", "its_metals_(and_how_many_O_each_has)": "Zn at 1.94 Å (4 O), In at 2.26 Å (6 O)", "spin": 0.83}], "atoms_with_at_least_0.1_of_the_hole's_spin": [{"atom": "O", "its_metals_(and_how_many_O_each_has)": "Zn at 1.94 Å (4 O), In at 2.26 Å (6 O)", "spin": 0.83, "is_the_defect's_own_atom": true}, {"atom": "O", "its_metals_(and_how_many_O_each_has)": "Ga at 1.83 Å (4 O), In at 2.08 Å (6 O), In at 2.21 Å (5 O)", "spin": 0.1, "from_the_first_Å": 2.52, "is_the_defect's_own_atom": false}], "from_the_chosen_site_Å": 5.43, "from_the_other_charges'_forms_Å": {"0": 6.8, "−2": 0.2}, "film's_change": {"furthest_move": "O by 1.21 Å", "move_over_0.5_Å": "4 O and 1 In", "bonds_broken": "2 In–O, 1 Ga–O and 2 Zn–O", "bonds_made": "3 In–O and 1 Zn–O"}, "formation_energy_eV": {"HSE06, relaxed": 0.41}}}, {"charge": "−2", "starting_structures": "39, of which 2 shared their charge with a band, or had no bond to hold it", "it_is": "an oxide ion", "its_anions": [{"atom": "O", "its_metals_(and_how_many_O_each_has)": "Ga at 1.84 Å (4 O), Zn at 1.90 Å (4 O), In at 2.15 Å (5 O)", "Bader_charge_e": -1.3}], "from_the_chosen_site_Å": 5.29, "film's_change": {"furthest_move": "O by 1.32 Å", "move_over_0.5_Å": "6 O, 2 Ga and 1 In", "bonds_broken": "2 In–O, 3 Ga–O and 2 Zn–O", "bonds_made": "6 In–O, 1 Ga–O and 2 Zn–O"}, "atoms_within_3.5_Å_xyz": "O 0.00 0.00 0.00; Ga 1.84 0.08 0.02; Zn -0.74 -1.72 0.31; In -1.68 1.10 0.79; O -0.78 0.58 2.62; O 2.27 -1.47 -0.89; O 2.36 1.73 -0.64; O 2.38 0.07 1.81; O -2.73 -1.40 0.70; Ga 0.98 0.31 2.99; O -2.73 1.30 -0.94; O -1.37 -2.81 -1.21; Zn 1.47 -1.52 -2.62; O -0.58 -2.84 1.94", "its_own_atoms'_wavenumbers_cm⁻¹": [648, 471, 267], "formation_energy_eV": {"r²SCAN": -1.4, "HSE06": -1.5, "DD-PBE0": -2.54, "HISS": -2.28, "HSE06, relaxed": -1.6}, "of_which_the_images'_correction_in_r²SCAN_eV": 0.33, "to_add_for_a_free_energy_eV": {"against": "0.2 bar of O₂"}}], "between_the_charges'_forms_in_r²SCAN_Å": {"0 and −1": 6.8, "0 and −2": 6.9, "−1 and −2": 0.3}, "levels_from_the_conduction_edge_eV": {"(0/−2)": {"r²SCAN": -1.02, "HSE06": -1.12, "DD-PBE0": -1.62, "HISS": -1.43, "HSE06, relaxed": -1.16}, "(0/−1)": {"r²SCAN": -0.43, "HSE06": -0.25, "DD-PBE0": -0.73, "HISS": -0.55, "HSE06, relaxed": -0.32}, "(−1/−2)": {"r²SCAN": -1.6, "HSE06": -1.99, "DD-PBE0": -2.5, "HISS": -2.32, "HSE06, relaxed": -2.01}}, "those_levels_over_the_valence_edge_eV": {"(0/−2)": {"r²SCAN": 0.34, "HSE06": 1.37, "DD-PBE0": 2.12, "HISS": 1.94, "HSE06, relaxed": 1.38}, "(0/−1)": {"r²SCAN": 0.92, "HSE06": 2.23, "DD-PBE0": 3.0, "HISS": 2.83, "HSE06, relaxed": 2.22}, "(−1/−2)": {"r²SCAN": -0.25, "HSE06": 0.5, "DD-PBE0": 1.24, "HISS": 1.06, "HSE06, relaxed": 0.53}}, "correlation_energy_U,_the_second_electron's_level_less_the_first's_eV": {"r²SCAN": -1.16, "HSE06": -1.73, "DD-PBE0": -1.76, "HISS": -1.77, "HSE06, relaxed": -1.69}, "stablest_of_these_charges_at_the_conduction_edge,_before_any_hop": {"r²SCAN": "−2", "HSE06": "−2", "DD-PBE0": "−2", "HISS": "−2", "HSE06, relaxed": "−2"}, "those_methods_agree_on_it": true, "notes": ["At charge −2, this is the form into which it settled while its hops were searched, 0.03 eV under the first search's lowest in r²SCAN.", "At charge −2, the film doesn't go back once the defect is undone, but in r²SCAN stays 0.54 eV over where it began.", "At charge −1, r²SCAN's search also reached a form that is 0.38 eV lower, but isn't counted, as it spreads its hole over many atoms.", "In r²SCAN the level (−1/−2) is under the valence edge, so that charge's holes would rather be in the band."], "note_on_the_runs": "A run of rough relaxations has up to four, with the time of all and the steps of the longest.", "run_times": ["rough r²SCAN relaxations of a search, in our DFT code, 51 runs (168 to 169 atoms): 133 to 3,676 s each on 4 vCPUs (AMD EPYC, Intel Xeon).", "relaxations with a learned potential, and not DFT, 2 runs (169 atoms): 7 to 8 s each on one shared H100.", "r²SCAN relaxation and single point, in our DFT code, 10 runs (168 to 169 atoms): 262 to 707 s each on 8 vCPUs (AMD EPYC, Intel Xeon).", "single points in HSE06, DD-PBE0, HISS, with the search for lower states, in our DFT code, 7 runs (169 atoms): 47 to 174 s each on one H100.", "HSE06 relaxation and single point, in our DFT code, 9 runs (169 atoms): 24 to 76 s each on one H100.", "r²SCAN force constants by finite differences, in our DFT code, 5 runs (168 to 169 atoms): 234 to 822 s each on 8 vCPUs (AMD EPYC, Intel Xeon).", "the molecule O₂ in each method, in our DFT code (2 atoms): 46 s on one H200.", "rough r²SCAN relaxations of a search, in our DFT code (168 atoms): 62 s on 8 vCPUs (AMD EPYC).", "single points in HSE06, DD-PBE0, HISS, with the search for lower states, in our DFT code (168 atoms): 46 s on one H200.", "HSE06 relaxation and single point, in our DFT code (168 atoms): 27 s on one H200.", "single points in r²SCAN, HSE06, DD-PBE0, HISS, with the search for lower states, in our DFT code (168 atoms): 127 s on one H200.", "single points in HSE06, with the search for lower states, in our DFT code (168 atoms): 38 s on one H200."]}